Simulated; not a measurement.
{"formula": "Ca2Si9B36C", "space_group": "Cm", "property": "lattice thermal conductivity", "of": {"temperature_K": 300}, "method": {"name": "the phonons' Boltzmann equation with three-phonon, four-phonon and isotope scattering but none by electrons, and wave-like tunnelling between branches, on forces from r²SCAN", "program": "The DFT code, phono3py 4.13 and FourPhonon 1.3, with our own scripts for the force constants", "known_error": "In our test on six metals, against the lattice's part in published calculations that have the electrons' scattering, three came within 15% and three were about 2 to 4 times too high, and four carbides and nitrides that we checked for their high values were 4 to 9 times too high."}, "notes": ["The conductivity is a mean over directions, for the perfect lattice as it is at 0 K, whether or not that survives to this temperature.", "The force constants were fitted to the forces in 142 randomly displaced supercells, without the long-range forces of Born charges, which need a gap.", "In r²SCAN the crystal has no gap, or one of under 0.1 eV. Heat that electrons carry, which is most of a good metal's, is left out, and so is their scattering of phonons. In our test, InAs, InSb and black phosphorus, whose calculated gaps are under 0.1 eV, came within 13% of their measured conductivities. Cu, TiC and θ-TaN came within 15% of the lattice's part in published calculations that have that scattering, but W was 4 times as high. Al was about 2 to 3.5 times as high as published even without it. TiN, HfN, TaC and NbC, which were checked for their high values, were 4 to 9 times as high as published lattice parts.", "The strongest bonds set the cubic forces' share, which says little of a loosely held atom.", "The carriers' medians are weighted by the heat that each mode carries, and that of the free path needn't be the product of the other two. These medians follow whichever modes still carry the heat, so more scattering can raise them.", "Branches are counted from the lowest at each wavevector.", "The phonons' mesh has 90 wavevectors, and a listed mode's share of the heat is that of all its equivalent wavevectors together. The modes nearest Γ also stand for the longer waves that the mesh misses, so their shares, and those of the lowest frequencies, depend on the mesh.", "Tunnelling between branches is in the conductivity, and is left out of the shares of the heat and of the medians.", "The crystal is taken as perfectly ordered, and any mixing of its elements on one kind of site, as in a solid solution, would usually lower the conductivity, and greatly if their masses differ widely.", "The heat capacity and the diffusivity too are the vibrations' alone.", "The supercells' electrons are smeared by 0.2 eV, which weakens any anomaly that comes from the Fermi surface.", "Wavevectors q are in the reciprocal axes of the conventional cell."], "caution": "Some of these results are doubtful; see the notes after them.", "values": {"conductivity_W_per_m_K": 32, "conductivity_by_axis_W_per_m_K": {"a": 34, "b": 27, "c": 34}, "isotopically_pure_conductivity_W_per_m_K": 33, "conductivity_in_100_nm_grains_W_per_m_K": 9.2, "conductivity_by_axis_within_one_100_nm_grain_W_per_m_K": {"a": 9.3, "b": 8.2, "c": 10}, "frequency_below_which_heat_is_carried_in_100_nm_grains_cm-1": {"50%": 130, "90%": 280}, "percent_of_heat_by_the_lowest_three_branches_in_100_nm_grains": 71, "lattice_thermal_diffusivity_mm2_per_s": 15, "isochoric_heat_capacity_MJ_per_m3_K": 2.18, "heat_carriers": {"median_free_path_nm": 280, "median_speed_km_per_s": 6.3, "median_lifetime_ps": 39, "percent_of_heat_capacity_that_carries_half_the_heat": 0.43}, "frequency_below_which_heat_is_carried_cm-1": {"50%": 104, "90%": 160}, "percent_of_heat_by_frequency_cm-1": {"0 to 75": 25, "75 to 100": 18, "100 to 125": 31, "125 to 150": 13, "150 to 175": 4, "175 to 200": 2, "200 to 225": 1, "225 to 250": 1, "over 250": 5}, "percent_of_heat_by_branch": {"1": 34, "2": 33, "3": 23, "4": 1, "5": 1, "6": 0, "7 to 144": 8}, "modes_that_carry_the_most_heat": [{"branch": 2, "at": "q = (1/3, 0, 0)", "equivalent_wavevectors": 2, "frequency_cm-1": 70, "speed_km_per_s": 7.5, "lifetime_ps": 91, "percent_of_heat": 5.2}, {"branch": 3, "at": "q = (0, 0, 1/5)", "equivalent_wavevectors": 2, "frequency_cm-1": 96, "speed_km_per_s": 11, "lifetime_ps": 48, "percent_of_heat": 5.1}, {"branch": 3, "at": "q = (1/3, 0, 0)", "equivalent_wavevectors": 2, "frequency_cm-1": 105, "speed_km_per_s": 11, "lifetime_ps": 40, "percent_of_heat": 4.8}, {"branch": 3, "at": "q = (1/3, 0, −1/5)", "equivalent_wavevectors": 2, "frequency_cm-1": 123, "speed_km_per_s": 10, "lifetime_ps": 42, "percent_of_heat": 4.4}, {"branch": 1, "at": "q = (0, 0, 1/5)", "equivalent_wavevectors": 2, "frequency_cm-1": 64, "speed_km_per_s": 7.2, "lifetime_ps": 90, "percent_of_heat": 4.3}, {"branch": 1, "at": "q = (0, 1/3, 0)", "equivalent_wavevectors": 2, "frequency_cm-1": 69, "speed_km_per_s": 6.2, "lifetime_ps": 75, "percent_of_heat": 3.9}, {"branch": 2, "at": "q = (0, 0, 1/5)", "equivalent_wavevectors": 2, "frequency_cm-1": 65, "speed_km_per_s": 7.6, "lifetime_ps": 71, "percent_of_heat": 3.7}, {"branch": 3, "at": "q = (0, 1/3, 0)", "equivalent_wavevectors": 2, "frequency_cm-1": 124, "speed_km_per_s": 9.7, "lifetime_ps": 30, "percent_of_heat": 3.7}], "heat_capacity_weighted_anharmonic_linewidth_percent_of_frequency": 0.34, "cubic_forces_at_classical_thermal_displacements_percent_of_harmonic": 14, "four_phonon_percent_of_heat_carrying_phonons_scattering": 1, "tunnelling_percent_of_conductivity": 1}, "structure": {"cell": {"a": 12.484, "b": 10.083, "c": 8.013, "beta": 105.21}, "sites": [["Ca", "4b", -0.0003, 0.2507, 0.0001], ["Si", "2a", 0.0123, 0, 0.8413], ["Si", "2a", 0.1797, 0, 0.071], ["Si", "2a", 0.3216, 0, 0.9285], ["Si", "2a", 0.4866, 0, 0.1627], ["Si", "2a", 0.7066, 0, 0.5454], ["Si", "4b", 0.2108, 0.1933, 0.2467], ["Si", "4b", 0.2871, 0.1941, 0.7553], ["B", "2a", 0.6274, 0, 0.0666], ["B", "2a", 0.7433, 0, 0.7999], ["B", "2a", 0.7664, 0, 0.2238], ["B", "2a", 0.8753, 0, 0.9453], ["B", "4b", 0.0096, 0.1518, 0.6739], ["B", "4b", 0.037, 0.084, 0.4781], ["B", "4b", 0.0524, 0.3228, 0.6992], ["B", "4b", 0.0892, 0.2145, 0.375], ["B", "4b", 0.0952, 0.3537, 0.507], ["B", "4b", 0.1289, 0.2002, 0.6075], ["B", "4b", 0.1409, 0.4097, 0.8757], ["B", "4b", 0.2168, 0.3572, 0.0907], ["B", "4b", 0.2844, 0.3552, 0.92], ["B", "4b", 0.3608, 0.4097, 0.1295], ["B", "4b", 0.3676, 0.2062, 0.3942], ["B", "4b", 0.3971, 0.3687, 0.4848], ["B", "4b", 0.4066, 0.2203, 0.6238], ["B", "4b", 0.4458, 0.3252, 0.3002], ["B", "4b", 0.4607, 0.0863, 0.5212], ["B", "4b", 0.4848, 0.1558, 0.324], ["C", "2a", 0.816, 0, 0.4347]], "relaxed_in": "r²SCAN", "starting_structure": "a guess, made by putting other elements into another crystal's structure, and relaxing or resizing it with learned potentials"}, "ground_state": {"method": "r²SCAN", "program": "dft", "energy_above_hull_meV_per_atom": 21, "magnetic_order": "none"}, "notes_on_the_results": {"notes": ["Its phonons live so long that scattering by electrons, which is left out, may well dominate. So the conductivity may be several times too high, and fall too fast with temperature.", "The conductivity would be 1% higher without four-phonon scattering, and 1% higher in the relaxation-time approximation.", "Our own correction for the longest sound waves, which phono3py's mesh samples poorly, gives 27% of the conductivity.", "The grains' walls are taken to scatter every phonon. The conductivity in grains includes 0.38 W/(m K) of tunnelling, which was calculated again with the walls' scattering added to the modes' widths. The values by axis within one grain include tunnelling.", "By the fitted force constants, the lowest optical mode at Γ is 171 cm⁻¹, with 88% of its kinetic energy on Ca; and the lowest mode of the waves that double the cell, at the zone-boundary point q = (1, 0, 0), is 124 cm⁻¹, with 43% of its kinetic energy on Ca, 38% on B and 19% on Si. A mode can be low because its atoms are heavy, so these shares needn't show which atom is held most loosely.", "A separate calculation of its harmonic spectrum, by frozen waves, found no imaginary mode at its own wavevectors.", "The remaining notes are on the crystal's structure and ground state.", "The ground state's Fermi level lies about 0.3 eV below a gap of about 2.2 eV, with 2 holes between them for every 48 atoms. A functional without exact exchange, or a high symmetry, can spread out a carrier that the real crystal traps."]}, "run_times": {"this_property": ["Drawing of randomly displaced supercells: 14 s on 4 vCPUs (Intel Xeon).", "r²SCAN single point, 146 runs: from 18 s (144 atoms, 9 k-points) to 6.1 min (240 atoms, 36 k-points) on 16 vCPUs (Intel Xeon), summing to 3.0 h.", "phono3py and FourPhonon, phonon Boltzmann transport with three-phonon scattering and randomly sampled four-phonon processes, after a fit of force constants to given forces (48 atoms, 90 three-phonon q-points): 91 min on 16 vCPUs (Intel Xeon).", "Together these used 73 vCPU-hours."]}}